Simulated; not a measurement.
{"material": "amorphous Ge₁₈Se₄₈Te₃₄", "nominal_atomic_percent": {"Ge": 18.0, "Se": 48.0, "Te": 34.0}, "how_its_cells_were_made": "A learned potential (a NEP) cooled 6 melts of about 100 atoms (starting temperature 1200 K) at 0.7 K/ps, under 0.3 GPa, and another, PET-MAD, annealed them. VASP, in r²SCAN+rVV10 without spin, then relaxed each glass's atoms and volume at 0 K. The melts were cooled under a load, which was chosen to bring six trial glasses near their measured densities. So fast a quench leaves more disorder than a real glass has, and the composition may really crystallise or unmix.", "cells": 6, "density": {"method": "The volume that VASP's r²SCAN+rVV10 gave after the learned potential's quench.", "known_error": "It was about 4% under the measured density in 32 chalcogenide glasses and films.", "g_per_cm3": 4.73}, "thermal_conductivity": {"method": "Calculated by the harmonic theory of Allen and Feldman, in r²SCAN+rVV10 without spin, by our plane-wave PAW DFT code. That relaxed each cell's atoms again at its volume, to 0.003 eV/Å, and found its force constants by perturbation theory, at 300 eV and Γ. They were interpolated to 4×4×4 wavevectors, with the long-ranged forces of the Born charges. Those forces are left out in cells 4, 5 and 6, where the filled and empty levels at that k-point, which may be a defect's, lie within 0.5 eV, and the levels there are smeared by 0.05 eV. A mode's diffusivity sums its couplings to the others by the heat flux, and we gave that sum's delta function a Gaussian's standard deviation of 0.32 to 0.33 meV, which is four spacings of the lower half of the modes. The modes have Bose–Einstein statistics, and the structure is frozen at every temperature. Anharmonicity, the long free paths of sound waves, any electrons' heat and a film's interfaces are left out.", "known_error": "It usually reads low, and it failed its check on changes. For about 35 chalcogenide glasses and films at room temperature, it gave a median of about 0.75 of the measured value, and 0.6 to 1.15 for eight in ten. Most bulk selenides read about 0.7, as did Ge₂Sb₂Te₅, the best-measured film, while one laboratory's films and two Te-rich glasses mostly read high. It followed the changes among bulk Ge–Ga–Se glasses, but among like tellurides it did worse than assuming none. Other temperatures are unchecked, and many such glasses soften or crystallise below 600 K.", "numerical_tests": "In tests on about ten chalcogenide cells, another k-point moved the value at 300 K by up to 4%, and the recommended 500 eV by about 1% at most. Leaving out the Born charges' forces lowered it by 2 to 6%. VASP's force constants, with our own sum, gave 7% more in one cell. Twice the atoms moved GeSe₂'s by −1 ± 3%.", "cautions": ["Some of these results are doubtful; see the notes after them."], "at_300_k_w_per_m_k": 0.123, "its_standard_error_over_the_cells": 0.003, "by_cell_at_300_k_w_per_m_k": {"1": 0.129, "2": 0.12, "3": 0.114, "4": 0.113, "5": 0.128, "6": 0.133}, "thermal_diffusivity_at_300_k_mm2_per_s": 0.103, "by_temperature_w_per_m_k": {"100 K": 0.115, "150 K": 0.119, "200 K": 0.121, "250 K": 0.122, "300 K": 0.123, "400 K": 0.124, "500 K": 0.124, "600 K": 0.124}, "notes_on_the_results": {"cautions": ["In cells 2 and 6, some interpolated modes away from Γ are imaginary, and are left out."]}}, "minimum_thermal_conductivity": {"method": "Cahill and Pohl's formula, for comparison, with the speeds of sound from Voigt's averages of VASP's r²SCAN+rVV10 elastic constants. For those a learned potential proposed how the ions follow a strain.", "known_error": "It reads high. For about 35 chalcogenides, the value at 300 K was a median 1.3 times the measured one, and 1.1 to 2.1 for eight in ten. Such cells' Young's moduli average about 14% under the measured ones, so the speeds are probably a little low.", "longitudinal_and_transverse_speeds_km_per_s": [2.09, 1.13], "at_300_k_w_per_m_k": 0.23, "at_high_temperature_w_per_m_k": 0.23}, "thermodynamics": {"method": "Our harmonic sums over the same r²SCAN+rVV10 modes of our DFT code, at constant volume.", "known_error": "They weren't checked against measurements. They leave out anharmonicity, expansion, the glass transition and the configurational entropy.", "heat_capacity_j_per_g_k": {"100 K": 0.195, "150 K": 0.226, "200 K": 0.24, "250 K": 0.248, "300 K": 0.253, "400 K": 0.258, "500 K": 0.26, "600 K": 0.261}, "vibrational_entropy_at_300_k_j_per_k_and_mole_of_atoms": 44.5, "zero_point_energy_mev_per_atom": 23.8}, "vibrations": {"method": "Our sums over the same harmonic r²SCAN+rVV10 modes and Allen–Feldman diffusivities of our DFT code, with the cells pooled. A participation ratio is 1 where all atoms share a mode's energy equally.", "known_error": "They weren't checked against measurements. In four cells of various glasses, VASP's wavenumbers agreed within about 5 cm⁻¹ (root mean square). So small a cell describes the lowest band poorly, and overstates a localised mode's participation ratio.", "columns": ["per cent of the modes", "their mean diffusivity in mm²/s", "per cent of the conductivity at 300 K", "their mean participation ratio at Γ", "per cent of the infrared intensity at Γ, by the Born charges of cells 1, 2 and 3"], "by_wavenumber_per_cm": {"0 to 20": [3.7, 0.389, 14.8, 0.37, 0.4], "20 to 40": [10.9, 0.255, 28.1, 0.44, 1.6], "40 to 60": [12.7, 0.177, 22.8, 0.43, 2.9], "60 to 80": [11.9, 0.127, 15.2, 0.42, 3.9], "80 to 100": [11.2, 0.086, 9.7, 0.38, 6.1], "100 to 120": [7.0, 0.053, 3.7, 0.26, 4.1], "120 to 140": [4.2, 0.024, 1.0, 0.16, 2.5], "140 to 160": [2.7, 0.01, 0.3, 0.07, 4.1], "160 to 180": [5.7, 0.014, 0.7, 0.09, 6.2], "180 to 200": [5.8, 0.013, 0.7, 0.09, 6.0], "200 to 220": [4.9, 0.008, 0.4, 0.07, 3.9], "220 to 240": [3.4, 0.008, 0.2, 0.06, 8.2], "240 to 260": [4.4, 0.016, 0.6, 0.09, 19.3], "260 to 280": [4.7, 0.023, 1.0, 0.12, 15.8], "280 to 300": [4.7, 0.015, 0.6, 0.09, 10.0], "300 to 320": [1.9, 0.009, 0.1, 0.07, 5.1], "320 to 340": [0.1, 0.0, 0.0, 0.04, 0.0]}}, "dielectric_response": {"method": "Perturbation theory in r²SCAN+rVV10 by our DFT code, on one shifted k-point, with the ions' part from the harmonic modes at Γ. One soft mode can dominate that part in a cell, so these are medians over cells 1, 2 and 3.", "known_error": "These weren't checked against measurements, and defect levels in a quenched cell's gap can inflate them. In 99 chalcogenide cells the electronic constant was a median 6% above that of a method in VASP, and the static one 9%. In cells 1, 2 and 3, the program warned that the k-points may be too few for this response.", "electronic_dielectric_constant": 9.17, "static_dielectric_constant": 15.0, "mean_born_charges_e": {"Ge": 2.47, "Se": -1.16, "Te": 0.35}}, "run_times": ["r²SCAN+rVV10 relaxation, perturbation theory with a field and Allen–Feldman sums in our DFT code, 3 runs (100 atoms): 2,756 to 3,261 s each on 16 vCPUs (AMD EPYC).", "r²SCAN+rVV10 relaxation, perturbation theory and Allen–Feldman sums in our DFT code, 3 runs (100 atoms): 2,608 to 2,949 s each on 16 vCPUs (AMD EPYC)."]}